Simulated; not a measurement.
{"series": "H replaced by X (9.2 per nm², or 3/4 for each (1×1) cell of the unreconstructed face), on 4H-SiC(0001), with one H on each top Si atom", "what_changes": "the halogen X", "about": "These values are gathered from the members' own records, and the series may have further members that aren't given here. A pair of members is compared in the methods that have both. The methods disagree on it if two put it in opposite orders, each by more than any stated margin, and it's otherwise too close to tell if one is within that margin. Signs are counted likewise. A percentage is null where the mean size is within the margin. Agreement between methods doesn't show that they're right.", "quantities": [{"quantity": "the mean energy of H(surface) + HX(g) → X(surface) + H₂(g), in eV", "methods_and_checks": ["r²SCAN+rVV10, on the lowest structures that a search on learned potentials and DFT's relaxations found. A mean or a change counts from the starting surface. RPBE, rev-vdW-DF2 and HSE06 are single points on the r²SCAN+rVV10 structures and lattice, and of those only rev-vdW-DF2 has dispersion. The cell keeps the untreated lattice, so a modified layer can be strained. Energies have no zero-point, thermal or spin–orbit terms, and none is a barrier. Against measurements, r²SCAN+rVV10 overbound atoms on metals by a mean 12% of their bonds (28% for halogens), where RPBE erred by 5%, and its shifts of levels were off by 38%. Both missed our marks. No binding energy was checked on a semiconductor."], "members": [{"member": "F", "note": "Back bonds broken in the cell, besides those of the atoms that were exchanged: 12. Added atoms that lie beneath a neighbour: 0. Atoms other than H, N, O, S and halogens that lie over 1.2 Å from the starting places that they best match: 12 Si (up to 1.8 Å). With so many moved, another matching of the atoms could give far fewer broken and new bonds. New bonds among the surface's own atoms: 12 C–Si. Its top plane has slid as a whole into another stacking, which counts as broken and new bonds.", "r²SCAN+rVV10": -1.39, "RPBE": -1.08, "rev-vdW-DF2": -1.27, "HSE06": -1.13}, {"member": "Cl", "note": "Back bonds broken in the cell, besides those of the atoms that were exchanged: 12. Added atoms that lie beneath a neighbour: 0. Atoms other than H, N, O, S and halogens that lie over 1.2 Å from the starting places that they best match: 12 Si (up to 1.8 Å). With so many moved, another matching of the atoms could give far fewer broken and new bonds. New bonds among the surface's own atoms: 12 C–Si. Its top plane has slid as a whole into another stacking, which counts as broken and new bonds.", "r²SCAN+rVV10": -0.69, "RPBE": -0.23, "rev-vdW-DF2": -0.65, "HSE06": -0.4}, {"member": "Br", "note": "Back bonds broken in the cell, besides those of the atoms that were exchanged: 12. Added atoms that lie beneath a neighbour: 0. Atoms other than H, N, O, S and halogens that lie over 1.2 Å from the starting places that they best match: 12 Si (up to 1.8 Å). With so many moved, another matching of the atoms could give far fewer broken and new bonds. New bonds among the surface's own atoms: 12 C–Si. Its top plane has slid as a whole into another stacking, which counts as broken and new bonds.", "r²SCAN+rVV10": -0.33, "RPBE": 0.18, "rev-vdW-DF2": -0.31, "HSE06": -0.03}, {"member": "I", "note": "Back bonds broken in the cell, besides those of the atoms that were exchanged: 3. Added atoms that lie beneath a neighbour: 1. Atoms other than H, N, O, S and halogens that lie over 1.2 Å from the starting places that they best match: 1 Si (up to 7.1 Å; 1 lifted by over 1.5 Å, and at most 4.4). DFT also reached a lower structure, which doesn't count, as I had come off it. The lowest that doesn't count lies 0.99 eV a cell below this one (55% of the first reaction's size).", "r²SCAN+rVV10": 0.2, "RPBE": 0.52, "rev-vdW-DF2": 0.15, "HSE06": 0.51}], "agreement": {"margin": 0.03, "all methods": {"on_each_member's_sign": {"agree": 3, "disagree": 1}, "on_each_pair's_order": {"agree": 6, "disagree": 0}}, "RPBE against r²SCAN+rVV10": {"on_each_member's_sign": {"agree": 3, "disagree": 1}, "on_each_pair's_order": {"agree": 6, "disagree": 0}, "mean_difference": 0.4, "mean_absolute_difference_as_percent_of_the_mean_size": 61.3, "mean_absolute_difference_in_changes_between_members_as_percent_of_their_mean_size": 14.4}, "rev-vdW-DF2 against r²SCAN+rVV10": {"on_each_member's_sign": {"agree": 4, "disagree": 0}, "on_each_pair's_order": {"agree": 6, "disagree": 0}, "mean_difference": 0.0325, "mean_absolute_difference_as_percent_of_the_mean_size": 8.8, "mean_absolute_difference_in_changes_between_members_as_percent_of_their_mean_size": 10.3}, "HSE06 against r²SCAN+rVV10": {"on_each_member's_sign": {"agree": 3, "disagree": 0, "too_close_to_tell": 1}, "on_each_pair's_order": {"agree": 6, "disagree": 0}, "mean_difference": 0.29, "mean_absolute_difference_as_percent_of_the_mean_size": 44.4, "mean_absolute_difference_in_changes_between_members_as_percent_of_their_mean_size": 3.1}}}, {"quantity": "the rise of the vacuum level over the slab's inside, in eV", "methods_and_checks": ["r²SCAN+rVV10, on the lowest structures that a search on learned potentials and DFT's relaxations found. A mean or a change counts from the starting surface. RPBE, rev-vdW-DF2 and HSE06 are single points on the r²SCAN+rVV10 structures and lattice, and of those only rev-vdW-DF2 has dispersion. The cell keeps the untreated lattice, so a modified layer can be strained. Energies have no zero-point, thermal or spin–orbit terms, and none is a barrier. Against measurements, r²SCAN+rVV10 overbound atoms on metals by a mean 12% of their bonds (28% for halogens), where RPBE erred by 5%, and its shifts of levels were off by 38%. Both missed our marks. No binding energy was checked on a semiconductor. A rebuilt layer's shift of levels depends on the structure that its search ended in, which all the methods share. In 76 such layers a second search moved it by a mean 22% (0.24 eV) in r²SCAN+rVV10, and by up to 2 eV, with a change of sign. It moved 78 plain overlayers' shifts by a mean 4%, and seven of those by 0.05 to 0.5 eV."], "members": [{"member": "F", "r²SCAN+rVV10": 1.61, "RPBE": 1.52, "rev-vdW-DF2": 1.57, "HSE06": 1.76}, {"member": "Cl", "r²SCAN+rVV10": 0.62, "RPBE": 0.54, "rev-vdW-DF2": 0.57, "HSE06": 0.7}, {"member": "Br", "r²SCAN+rVV10": 0.31, "RPBE": 0.19, "rev-vdW-DF2": 0.24, "HSE06": 0.37}, {"member": "I", "r²SCAN+rVV10": 0.76, "RPBE": 0.68, "rev-vdW-DF2": 0.68, "HSE06": 0.89}], "agreement": {"margin": 0.03, "all methods": {"on_each_member's_sign": {"agree": 4, "disagree": 0}, "on_each_pair's_order": {"agree": 6, "disagree": 0}}, "RPBE against r²SCAN+rVV10": {"on_each_member's_sign": {"agree": 4, "disagree": 0}, "on_each_pair's_order": {"agree": 6, "disagree": 0}, "mean_difference": -0.0925, "mean_absolute_difference_as_percent_of_the_mean_size": 11.2, "mean_absolute_difference_in_changes_between_members_as_percent_of_their_mean_size": 3.2}, "rev-vdW-DF2 against r²SCAN+rVV10": {"on_each_member's_sign": {"agree": 4, "disagree": 0}, "on_each_pair's_order": {"agree": 6, "disagree": 0}, "mean_difference": -0.06, "mean_absolute_difference_as_percent_of_the_mean_size": 7.3, "mean_absolute_difference_in_changes_between_members_as_percent_of_their_mean_size": 3.5}, "HSE06 against r²SCAN+rVV10": {"on_each_member's_sign": {"agree": 4, "disagree": 0}, "on_each_pair's_order": {"agree": 6, "disagree": 0}, "mean_difference": 0.105, "mean_absolute_difference_as_percent_of_the_mean_size": 12.7, "mean_absolute_difference_in_changes_between_members_as_percent_of_their_mean_size": 7.9}}}, {"quantity": "the energy to take off SiX(g), in eV", "methods_and_checks": ["r²SCAN+rVV10. Each value is one local removal from the lowest structure that a search found, with ligands from within 5 Å. What stays behind was only relaxed, so a value is an upper bound, and can jump by several eV between members with the atom that was within reach and how well its hole heals. All the methods share those structures, so their agreement doesn't make such a jump a trend in etching. None has been checked against a measurement. RPBE, rev-vdW-DF2 and HSE06 are single points on the r²SCAN+rVV10 structures and lattice, and of those only rev-vdW-DF2 has dispersion. The cell keeps the untreated lattice, so a modified layer can be strained. Energies have no zero-point, thermal or spin–orbit terms, and none is a barrier."], "members": [{"member": "F", "note": "Bonds cut: 3 C–Si, 1 Si–H and 1 Si–F. It had none of its 1 ligand, and took 1 from other atoms.", "r²SCAN+rVV10": 8.49, "RPBE": 7.15, "rev-vdW-DF2": 7.97, "HSE06": 8.12}, {"member": "Cl", "note": "Bonds cut: 3 C–Si, 1 Si–H and 1 Si–Cl. It had none of its 1 ligand, and took 1 from other atoms.", "r²SCAN+rVV10": 7.6, "RPBE": 5.83, "rev-vdW-DF2": 7.2, "HSE06": 7.14}, {"member": "Br", "note": "Bonds cut: 3 C–Si, 1 Si–H and 1 Si–Br. It had none of its 1 ligand, and took 1 from other atoms.", "r²SCAN+rVV10": 5.32, "RPBE": 3.36, "rev-vdW-DF2": 4.94, "HSE06": 4.96}], "agreement": {"margin": 0.03, "all methods": {"on_each_member's_sign": {"agree": 3, "disagree": 0}, "on_each_pair's_order": {"agree": 3, "disagree": 0}}, "RPBE against r²SCAN+rVV10": {"on_each_member's_sign": {"agree": 3, "disagree": 0}, "on_each_pair's_order": {"agree": 3, "disagree": 0}, "mean_difference": -1.69, "mean_absolute_difference_as_percent_of_the_mean_size": 23.7, "mean_absolute_difference_in_changes_between_members_as_percent_of_their_mean_size": 19.6}, "rev-vdW-DF2 against r²SCAN+rVV10": {"on_each_member's_sign": {"agree": 3, "disagree": 0}, "on_each_pair's_order": {"agree": 3, "disagree": 0}, "mean_difference": -0.433, "mean_absolute_difference_as_percent_of_the_mean_size": 6.1, "mean_absolute_difference_in_changes_between_members_as_percent_of_their_mean_size": 4.4}, "HSE06 against r²SCAN+rVV10": {"on_each_member's_sign": {"agree": 3, "disagree": 0}, "on_each_pair's_order": {"agree": 3, "disagree": 0}, "mean_difference": -0.397, "mean_absolute_difference_as_percent_of_the_mean_size": 5.6, "mean_absolute_difference_in_changes_between_members_as_percent_of_their_mean_size": 3.2}}}, {"quantity": "the energy to take off SiX₄(g), in eV", "methods_and_checks": ["r²SCAN+rVV10. Each value is one local removal from the lowest structure that a search found, with ligands from within 5 Å. What stays behind was only relaxed, so a value is an upper bound, and can jump by several eV between members with the atom that was within reach and how well its hole heals. All the methods share those structures, so their agreement doesn't make such a jump a trend in etching. None has been checked against a measurement. RPBE, rev-vdW-DF2 and HSE06 are single points on the r²SCAN+rVV10 structures and lattice, and of those only rev-vdW-DF2 has dispersion. The cell keeps the untreated lattice, so a modified layer can be strained. Energies have no zero-point, thermal or spin–orbit terms, and none is a barrier."], "members": [{"member": "F", "note": "Bonds cut: 4 Si–F, 3 C–Si and 1 Si–H. It had none of its 4 ligands, and took 4 from other atoms.", "r²SCAN+rVV10": 9.17, "RPBE": 7.55, "rev-vdW-DF2": 8.69, "HSE06": 8.6}, {"member": "Cl", "note": "Bonds cut: 3 C–Si and 3 Si–Cl. It had 1 of its 4 ligands, and took 3 from other atoms.", "r²SCAN+rVV10": 7.46, "RPBE": 4.21, "rev-vdW-DF2": 6.97, "HSE06": 6.39}, {"member": "Br", "note": "Bonds cut: 3 Si–Br and 3 C–Si. It had 1 of its 4 ligands, and took 3 from other atoms.", "r²SCAN+rVV10": 4.6, "RPBE": 0.99, "rev-vdW-DF2": 4.17, "HSE06": 3.55}, {"member": "I", "note": "Bonds cut: 2 Si–I. It had 4 of its 4 ligands already.", "r²SCAN+rVV10": 0.98, "RPBE": -0.38, "rev-vdW-DF2": 1.3, "HSE06": -0.01}], "agreement": {"margin": 0.03, "all methods": {"on_each_member's_sign": {"agree": 3, "disagree": 1}, "on_each_pair's_order": {"agree": 6, "disagree": 0}}, "RPBE against r²SCAN+rVV10": {"on_each_member's_sign": {"agree": 3, "disagree": 1}, "on_each_pair's_order": {"agree": 6, "disagree": 0}, "mean_difference": -2.46, "mean_absolute_difference_as_percent_of_the_mean_size": 44.3, "mean_absolute_difference_in_changes_between_members_as_percent_of_their_mean_size": 30.6}, "rev-vdW-DF2 against r²SCAN+rVV10": {"on_each_member's_sign": {"agree": 4, "disagree": 0}, "on_each_pair's_order": {"agree": 6, "disagree": 0}, "mean_difference": -0.27, "mean_absolute_difference_as_percent_of_the_mean_size": 7.7, "mean_absolute_difference_in_changes_between_members_as_percent_of_their_mean_size": 9.0}, "HSE06 against r²SCAN+rVV10": {"on_each_member's_sign": {"agree": 3, "disagree": 0, "too_close_to_tell": 1}, "on_each_pair's_order": {"agree": 6, "disagree": 0}, "mean_difference": -0.92, "mean_absolute_difference_as_percent_of_the_mean_size": 16.6, "mean_absolute_difference_in_changes_between_members_as_percent_of_their_mean_size": 5.7}}}, {"quantity": "the energy to take off CX₄(g), in eV", "methods_and_checks": ["r²SCAN+rVV10. Each value is one local removal from the lowest structure that a search found, with ligands from within 5 Å. What stays behind was only relaxed, so a value is an upper bound, and can jump by several eV between members with the atom that was within reach and how well its hole heals. All the methods share those structures, so their agreement doesn't make such a jump a trend in etching. None has been checked against a measurement. RPBE, rev-vdW-DF2 and HSE06 are single points on the r²SCAN+rVV10 structures and lattice, and of those only rev-vdW-DF2 has dispersion. The cell keeps the untreated lattice, so a modified layer can be strained. Energies have no zero-point, thermal or spin–orbit terms, and none is a barrier."], "members": [{"member": "F", "note": "Bonds cut: 4 Si–F and 4 C–Si. It had none of its 4 ligands, and took 4 from other atoms.", "r²SCAN+rVV10": 15.41, "RPBE": 13.06, "rev-vdW-DF2": 14.36, "HSE06": 14.57}, {"member": "Cl", "note": "Bonds cut: 4 C–Si and 4 Si–Cl. It had none of its 4 ligands, and took 4 from other atoms.", "r²SCAN+rVV10": 13.1, "RPBE": 9.46, "rev-vdW-DF2": 11.98, "HSE06": 11.99}, {"member": "Br", "note": "Bonds cut: 4 Si–Br and 4 C–Si. It had none of its 4 ligands, and took 4 from other atoms.", "r²SCAN+rVV10": 9.95, "RPBE": 6.02, "rev-vdW-DF2": 8.9, "HSE06": 8.91}, {"member": "I", "note": "Bonds cut: 3 C–Si and 4 Si–I. It had none of its 4 ligands, and took 4 from other atoms.", "r²SCAN+rVV10": 7.0, "RPBE": 4.58, "rev-vdW-DF2": 6.42, "HSE06": 5.89}], "agreement": {"margin": 0.03, "all methods": {"on_each_member's_sign": {"agree": 4, "disagree": 0}, "on_each_pair's_order": {"agree": 6, "disagree": 0}}, "RPBE against r²SCAN+rVV10": {"on_each_member's_sign": {"agree": 4, "disagree": 0}, "on_each_pair's_order": {"agree": 6, "disagree": 0}, "mean_difference": -3.08, "mean_absolute_difference_as_percent_of_the_mean_size": 27.1, "mean_absolute_difference_in_changes_between_members_as_percent_of_their_mean_size": 21.0}, "rev-vdW-DF2 against r²SCAN+rVV10": {"on_each_member's_sign": {"agree": 4, "disagree": 0}, "on_each_pair's_order": {"agree": 6, "disagree": 0}, "mean_difference": -0.95, "mean_absolute_difference_as_percent_of_the_mean_size": 8.4, "mean_absolute_difference_in_changes_between_members_as_percent_of_their_mean_size": 5.7}, "HSE06 against r²SCAN+rVV10": {"on_each_member's_sign": {"agree": 4, "disagree": 0}, "on_each_pair's_order": {"agree": 6, "disagree": 0}, "mean_difference": -1.02, "mean_absolute_difference_as_percent_of_the_mean_size": 9.0, "mean_absolute_difference_in_changes_between_members_as_percent_of_their_mean_size": 3.1}}}]}